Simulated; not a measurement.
{"formula": "C16H13Cl", "space_group": "P-1", "property": "band gap", "method": {"name": "HSE06, without phonons or spin–orbit coupling, but for the values that name the coupling", "program": "dft", "known_error": "In our tests on crystals of molecules or rare-gas atoms, HSE06's gap was 2 to 4.6 eV narrower than our G₀W₀'s and 3.8 narrower than one measured band gap, though 0.3 above one edge of absorption."}, "notes": ["HSE06's band edges were sought on its k-mesh, at points where the ground state's bands lie at or near their edges, and where its own levels pointed to a narrower gap. So a place that symmetry doesn't fix is usually taken from those bands, and is only rough.", "Coordinates of k are in the reciprocal axes of the conventional cell."], "structure": {"cell": {"a": 7.405, "b": 8.354, "c": 9.59, "alpha": 99.93, "beta": 93.02, "gamma": 91.91}, "sites": [["C", "2i", -0.0005, 0.2718, 0.2623], ["C", "2i", 0.0428, 0.7981, 0.6217], ["C", "2i", 0.0893, 0.1939, 0.4851], ["C", "2i", 0.1218, 0.1682, 0.9061], ["C", "2i", 0.1745, 0.3327, 0.2477], ["C", "2i", 0.1807, 0.3231, 0.9938], ["C", "2i", 0.1861, 0.3144, 0.8414], ["C", "2i", 0.2142, 0.4095, 0.1237], ["C", "2i", 0.2651, 0.2508, 0.4727], ["C", "2i", 0.2748, 0.6798, 0.2815], ["C", "2i", 0.2797, 0.5815, 0.1477], ["C", "2i", 0.3058, 0.3165, 0.3541], ["C", "2i", 0.3306, 0.8431, 0.3031], ["C", "2i", 0.3443, 0.6528, 0.0369], ["C", "2i", 0.3928, 0.9126, 0.1918], ["C", "2i", 0.3992, 0.8159, 0.0586], ["H", "2i", -0.0218, 0.1343, 0.8938], ["H", "2i", 0.0568, 0.1426, 0.5775], ["H", "2i", 0.1037, 0.7189, 0.8203], ["H", "2i", 0.0852, 0.3765, 0.7869], ["H", "2i", 0.1798, 0.8447, 0.6143], ["H", "2i", 0.21, 0.0663, 0.9025], ["H", "2i", 0.2259, 0.6284, 0.3695], ["H", "2i", 0.3179, 0.3099, 0.7965], ["H", "2i", 0.3245, 0.9171, 0.4072], ["H", "2i", 0.3543, 0.5791, 0.9335], ["H", "2i", 0.3713, 0.2429, 0.553], ["H", "2i", 0.4353, 0.0402, 0.2094], ["H", "2i", 0.4497, 0.8663, 0.9706], ["Cl", "2i", 0.4683, 0.6281, 0.6633]], "relaxed_in": "r²SCAN+rVV10", "starting_structure": "a measured one from the Crystallography Open Database"}, "values": {"band_gap_eV": 4.01, "gap_type": "indirect", "valence_top_at": "zone-boundary point k = (0, 0.5, 0)", "conduction_bottom_at": "zone-boundary point k = (0.5, 0, 0)", "least_direct_gap_eV": 4.09, "least_direct_gap_at": "near k = (0.27, 0.15, −0.03)", "band_gap_with_spin_orbit_eV": 4.01}, "ground_state": {"method": "r²SCAN+rVV10", "program": "dft", "energy_above_hull_meV_per_atom": 208, "band_gap_eV": 3.28, "magnetic_order": "none"}, "notes_on_the_results": {"notes": ["Spin–orbit coupling doesn't change the gap in r²SCAN on this structure, and so is taken not to change HSE06's.", "The remaining notes are on the crystal's structure and ground state.", "Its volume ends 7% smaller than in the measured structure from which it began. The calculation leaves out thermal and zero-point expansion."]}, "run_times": {"this_property": ["HSE06 single point with band energies (60 atoms, 12 k-points, bands at 7 k-points): 41 s on 16 vCPUs (Intel Xeon).", "r²SCAN single point, 2 runs (60 atoms): 11 s (18 k-points) and 25 s (75 k-points) on 16 vCPUs (Intel Xeon).", "r²SCAN single point with band energies, 3 runs (60 atoms, 18 k-points): from 12 s (bands at 80 k-points) to 18 s (bands at 30 k-points) on 16 vCPUs, summing to 44 s.", "r²SCAN+SOC single point with band energies (60 atoms, 18 k-points, with a search for the band edges over many further k-points): 50 s on 16 vCPUs (Intel Xeon).", "Together these used 46 vCPU-minutes.", "Of these, the runs added for a study of the band edges with spin–orbit coupling (methods run: r²SCAN, r²SCAN+SOC) used 35 vCPU-minutes.", "A calculation may also rest on runs that weren't added for it."]}}